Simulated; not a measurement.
{"formula": "Rb2GeSi3O9", "space_group": "P6_3/m", "property": "band gap", "method": {"name": "HSE06, without phonons or spin–orbit coupling, but for the values that name the coupling", "program": "dft"}, "structure": {"cell": {"a": 6.828, "c": 9.753}, "sites": [["Rb", "4f", "1/3", "2/3", 0.0595], ["Ge", "2b", 0, 0, 0], ["Si", "6h", 0.3728, 0.1392, 0.25], ["O", "6h", 0.4988, 0.4175, 0.25], ["O", "12i", 0.034, 0.7919, 0.6092]], "relaxed_in": "r²SCAN", "starting_structure": "a calculated one from the Materials Cloud three-dimensional crystals database, as copied in the data set Massive Atomic Diversity"}, "values": {"band_gap_eV": 6.27, "gap_type": "indirect", "valence_top_at": "M", "conduction_bottom_at": "Γ", "least_direct_gap_eV": 6.63, "least_direct_gap_at": "Γ", "band_gap_with_spin_orbit_eV": 6.27}, "ground_state": {"method": "r²SCAN", "program": "dft", "energy_above_hull_meV_per_atom": 0, "band_gap_eV": 5.16, "magnetic_order": "none"}, "notes_on_the_results": {"notes": ["Spin–orbit coupling doesn't change the gap in r²SCAN on this structure, and so is taken not to change HSE06's."], "on_the_method": {"known_error": "In our tests on 19 crystals other than halides to which it gave over 6 eV, HSE06 missed the measured gap, mostly an edge of absorption, by 0.65 eV on average, and was usually too narrow."}}, "run_times": {"this_property": ["HSE06 single point with band energies (30 atoms, 18 k-points, bands at 2 k-points): 27 s on 16 vCPUs (AMD EPYC).", "r²SCAN+SOC single point with band energies (30 atoms, 48 k-points, with a search for the band edges over many further k-points): 21 s on 16 vCPUs (AMD EPYC).", "Together these used 13 vCPU-minutes.", "Of these, the runs added for a study of the band edges with spin–orbit coupling (methods run: r²SCAN+SOC) used 5.6 vCPU-minutes.", "A calculation may also rest on runs that weren't added for it."]}}